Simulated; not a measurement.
{"formula": "Mg6Co2In", "space_group": "Immm", "property": "plasma frequency and Fermi velocity", "method": {"name": "r²SCAN", "program": "The DFT code and BoltzTraP2 26.3.1", "known_error": "In our tests on 28 metals, its plasma frequencies missed the measured ones by 13% in the median and were mostly too high, most of all in the magnets Fe and FeSn, at 1.7 and 2.6 times the measured."}, "notes": ["BoltzTraP2 interpolated the bands from 5373 irreducible k-points. The sums over the Fermi surface are at 300 K, without spin–orbit coupling. The plasma frequency is Drude's, unscreened. All electrons are taken to have one mean free path λ, which isn't calculated. Correlations that make electrons heavier are left out.", "These are the figures of the magnetic order that is given, and can change much with that order.", "The remaining notes are on the crystal's structure and ground state.", "r²SCAN puts the magnetic metals Cr, Fe and Co too low in energy beside many of their compounds, so one that has been made can seem unstable, most of all where that element is among its competing phases.", "r²SCAN can give a metal moments that are too large, or that the real one lacks, and can choose the wrong order."], "values": {"plasma_frequency_eV": 3.68, "rms_fermi_velocity_1e5_m_per_s": 4.88, "resistivity_times_mean_free_path_1e-16_ohm_m2": 22.4, "lowest_plasma_frequency_eV": 3.54, "highest_plasma_frequency_eV": 3.93, "resistivity_times_mean_free_path_along_best_axis_1e-16_ohm_m2": 20.8, "resistivity_times_mean_free_path_along_worst_axis_1e-16_ohm_m2": 24.3, "spin_polarisation_of_current_percent": 76}, "structure": {"cell": {"a": 8.2, "b": 9.048, "c": 9.295}, "sites": [["Mg", "8l", 0, 0.2013, 0.1757], ["Mg", "8m", 0.2873, 0, 0.2502], ["Mg", "8n", 0.3141, 0.2836, 0], ["Co", "4e", 0.139, 0, 0], ["Co", "4i", 0, 0, 0.3829], ["In", "2b", 0, 0.5, 0.5], ["In", "2d", 0.5, 0, 0.5]], "relaxed_in": "r²SCAN", "starting_structure": "a calculated one from the Alexandria database"}, "ground_state": {"method": "r²SCAN", "program": "dft", "energy_above_hull_meV_per_atom": 96, "magnetic_order": "ferromagnetic"}, "notes_on_the_results": {"notes": ["The plasma frequency is 3.93 eV along c, 3.54 along b and 3.54 along a, with a root mean square of 3.68.", "The resistivity times λ is 20.8 × 10⁻¹⁶ Ω m² along c, 22.3 along a and 24.3 along b, with a harmonic mean of 22.4.", "The mean plasma frequency is 3.45 eV for the majority spin and 1.28 eV for the minority spin, which add in squares. In these sums the two spins have 0.18 and 0.24 states per eV and atom, with root-mean-square velocities of 7.02 and 2.23 × 10⁵ m/s. With one relaxation time, the current's spin polarisation is 76%, in favour of the majority spin."]}, "run_times": {"this_property": ["r²SCAN single point with band energies, 24 runs (18 atoms, 256 k-points, spin-polarised): from 21 s (bands at 46 k-points) to 2.4 min (bands at 538 k-points) on 16 vCPUs, summing to 28 min.", "BoltzTraP2, band interpolation and Boltzmann transport, 5 runs (18 atoms): from 6 s (15 bands, 46 irreducible k-points) to 27 s (16 bands, 1,879 irreducible k-points) on 4 vCPUs (AMD EPYC), summing to 78 s.", "BoltzTraP2, band interpolation and Boltzmann transport (18 atoms, 16 bands, 5,373 irreducible k-points): 1.8 min on 32 vCPUs (AMD EPYC).", "Together these used 8.4 vCPU-hours."]}}